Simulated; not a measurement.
{"material": "amorphous Si₀.₉Mg₀.₁O₁.₁₆N₀.₅ on GaN", "family": "amorphous insulators on GaN and silicon carbide", "design": {"channel": "GaN", "host": "Si", "guest": "Mg", "share": 0.1, "nitrogen": 0.3}, "what": "one periodic stack of amorphous Si₀.₉Mg₀.₁O₁.₁₆N₀.₅ and GaN(0001), with two interfaces", "formula": "Ga120Mg5H18N146O63Si44", "method": "Quenched from the melt with the learned potential PET-MAD, and partly relaxed in r²SCAN with the channel's inner planes held. The barriers use this stack's line-up, HSE06 edges for the channel, and dielectric-dependent PBE0 edges for the vibrating glass. The channel is two mirrored halves, whose backs are capped with hydrogen and face each other across a gap.", "check_against_measurements": {"summary": "Barriers for holes were compared with 18 photoemission values from three groups, mostly of simple oxides on GaN. A change of insulator within one group's values was 0.63 eV off, against 1.03 eV for predicting no change, but among the metal oxides alone it was hardly better than predicting no change. Barriers for electrons failed the same check (1.6 eV off, no better than no change), and oxynitrides, the interface's own dipole and the other properties are unchecked.", "properties": {"barrier for holes": {"bar": "missed, with an error in a change of 0.63 eV, where 0.5 was allowed and predicting no change gives 1.03", "least_change_taken_as_resolved": "0.65 eV"}}, "failed": {"barrier for electrons": "an error in a change of 1.63 eV, against a bar of 0.50 and 1.60 for predicting no change"}}, "known_limit": "Against 12 measured cases on GaN and SiC, ten of this method's conduction edges were within about 0.8 eV, as often high as low. MgO's was about 3 eV too low, and that of an oxide of Al and Ti 1.5 eV too high. So a change in the barrier for electrons between insulators was no better than predicting none.", "caveats": ["By our own rule, a cell is partly crystallised if its cations' strongest Bragg peak is over half a perfect crystal's. Glassy ones have 0.15 to 0.4 of it, and some lie between.", "The hybrid's gaps of these glasses can miss those of real films by about 2 eV either way. Silica's is 9.9 eV against a measured 8.9 (Afanas'ev and Stesmans, 2000), and MgO's barriers on GaN are 2.3 eV for holes and 0.1 for electrons, against a measured 1.2 and 2.8 (Supardan and colleagues, 2019)."], "against_photoemission": "This very pair wasn't compared. In the check's SiO₂ on GaN, the barrier for holes is within 0.1 eV of the median of 2 series of measurements (whose values span 1.2 eV). Nitrogen moves the valence edge, and this design may miss by another amount.", "quench_ps": 13.8, "partly_crystallised": false, "strongest_bragg_peak_of_the_cations": 0.156, "barriers_ev": {"electrons": 2.902, "holes": 0.586}, "r2scan_gap_at_one_k_point_ev": 1.366, "largest_force_left_ev_angstrom": 0.133, "structure_from_learned_potential": {"lattice_angstrom": [[9.567, 5.524, 0.0], [-9.567, 5.524, 0.0], [0.0, 0.0, 47.493]], "sites_fractional": [["Ga", 0.9911, 0.4956, 0.5938], ["Ga", 0.1636, 0.8343, 0.5908], ["Ga", 0.9962, 0.0058, 0.5916], ["Ga", 0.1642, 0.3388, 0.5894], ["Ga", 0.331, 0.6695, 0.5839], ["Ga", 0.3262, 0.1699, 0.592], ["Ga", 0.5022, 0.504, 0.5886], ["Ga", 0.6654, 0.8363, 0.5894], ["Ga", 0.4915, 0.0062, 0.5901], ["Ga", 0.6633, 0.3381, 0.5866], ["Ga", 0.8336, 0.6855, 0.5909], ["Ga", 0.8223, 0.1623, 0.5953], ["N", 0.159, 0.6617, 0.578], ["N", 0.3248, 0.0023, 0.5771], ["N", 0.1657, 0.173, 0.5758], ["N", 0.3356, 0.5056, 0.5763], ["N", 0.495, 0.8398, 0.5771], ["N", 0.4941, 0.3327, 0.5764], ["N", 0.6645, 0.6723, 0.5754], ["N", 0.8282, 0.0045, 0.5774], ["N", 0.6641, 0.17, 0.5771], ["N", 0.8325, 0.5108, 0.5789], ["N", 0.0044, 0.8422, 0.5767], ["N", 0.9898, 0.3305, 0.5792], ["Ga", 0.1637, 0.6658, 0.5358], ["Ga", 0.3317, 0.0007, 0.5362], ["Ga", 0.1666, 0.1666, 0.536], ["Ga", 0.3336, 0.499, 0.5349], ["Ga", 0.5012, 0.8356, 0.5353], ["Ga", 0.4978, 0.3319, 0.5355], ["Ga", 0.6672, 0.6678, 0.5352], ["Ga", 0.8339, 0.0019, 0.5366], ["Ga", 0.6676, 0.1665, 0.536], ["Ga", 0.8344, 0.5028, 0.5365], ["Ga", 0.0008, 0.8354, 0.5361], ["Ga", 0.9974, 0.3318, 0.5373], ["N", 0.0, 0.5, 0.5226], ["N", 0.1667, 0.8333, 0.5226], ["N", 0.0, 0.0, 0.5226], ["N", 0.1667, 0.3333, 0.5226], ["N", 0.3333, 0.6667, 0.5226], ["N", 0.3333, 0.1667, 0.5226], ["N", 0.5, 0.5, 0.5226], ["N", 0.6667, 0.8333, 0.5226], ["N", 0.5, 0.0, 0.5226], ["N", 0.6667, 0.3333, 0.5226], ["N", 0.8333, 0.6667, 0.5226], ["N", 0.8333, 0.1667, 0.5226], ["Ga", 0.0, 0.5, 0.4814], ["Ga", 0.1667, 0.8333, 0.4814], ["Ga", 0.0, 0.0, 0.4814], ["Ga", 0.1667, 0.3333, 0.4814], ["Ga", 0.3333, 0.6667, 0.4814], ["Ga", 0.3333, 0.1667, 0.4814], ["Ga", 0.5, 0.5, 0.4814], ["Ga", 0.6667, 0.8333, 0.4814], ["Ga", 0.5, 0.0, 0.4814], ["Ga", 0.6667, 0.3333, 0.4814], ["Ga", 0.8333, 0.6667, 0.4814], ["Ga", 0.8333, 0.1667, 0.4814], ["N", 0.1667, 0.6667, 0.4679], ["N", 0.3333, 1.0, 0.4679], ["N", 0.1667, 0.1667, 0.4679], ["N", 0.3333, 0.5, 0.4679], ["N", 0.5, 0.8333, 0.4679], ["N", 0.5, 0.3333, 0.4679], ["N", 0.6667, 0.6667, 0.4679], ["N", 0.8333, 1.0, 0.4679], ["N", 0.6667, 0.1667, 0.4679], ["N", 0.8333, 0.5, 0.4679], ["N", 0.0, 0.8333, 0.4679], ["N", 1.0, 0.3333, 0.4679], ["Ga", 0.1667, 0.6667, 0.4267], ["Ga", 0.3333, 1.0, 0.4267], ["Ga", 0.1667, 0.1667, 0.4267], ["Ga", 0.3333, 0.5, 0.4267], ["Ga", 0.5, 0.8333, 0.4267], ["Ga", 0.5, 0.3333, 0.4267], ["Ga", 0.6667, 0.6667, 0.4267], ["Ga", 0.8333, 1.0, 0.4267], ["Ga", 0.6667, 0.1667, 0.4267], ["Ga", 0.8333, 0.5, 0.4267], ["Ga", 0.0, 0.8333, 0.4267], ["Ga", 1.0, 0.3333, 0.4267], ["N", 0.0, 0.5, 0.4132], ["N", 0.1667, 0.8333, 0.4132], ["N", 0.0, 0.0, 0.4132], ["N", 0.1667, 0.3333, 0.4132], ["N", 0.3333, 0.6667, 0.4132], ["N", 0.3333, 0.1667, 0.4132], ["N", 0.5, 0.5, 0.4132], ["N", 0.6667, 0.8333, 0.4132], ["N", 0.5, 0.0, 0.4132], ["N", 0.6667, 0.3333, 0.4132], ["N", 0.8333, 0.6667, 0.4132], ["N", 0.8333, 0.1667, 0.4132], ["Ga", 0.0, 0.5, 0.372], ["Ga", 0.1667, 0.8333, 0.372], ["Ga", 0.0, 0.0, 0.372], ["Ga", 0.1667, 0.3333, 0.372], ["Ga", 0.3333, 0.6667, 0.372], ["Ga", 0.3333, 0.1667, 0.372], ["Ga", 0.5, 0.5, 0.372], ["Ga", 0.6667, 0.8333, 0.372], ["Ga", 0.5, 0.0, 0.372], ["Ga", 0.6667, 0.3333, 0.372], ["Ga", 0.8333, 0.6667, 0.372], ["Ga", 0.8333, 0.1667, 0.372], ["N", 0.1667, 0.6667, 0.3586], ["N", 0.3333, 1.0, 0.3586], ["N", 0.1667, 0.1667, 0.3586], ["N", 0.3333, 0.5, 0.3586], ["N", 0.5, 0.8333, 0.3586], ["N", 0.5, 0.3333, 0.3586], ["N", 0.6667, 0.6667, 0.3586], ["N", 0.8333, 1.0, 0.3586], ["N", 0.6667, 0.1667, 0.3586], ["N", 0.8333, 0.5, 0.3586], ["N", 0.0, 0.8333, 0.3586], ["N", 1.0, 0.3333, 0.3586], ["H", 0.3333, 1.0, 0.3371], ["H", 0.1667, 0.1667, 0.3371], ["H", 0.3333, 0.5, 0.3371], ["H", 0.5, 0.8333, 0.3371], ["H", 0.6667, 0.6667, 0.3371], ["H", 0.6667, 0.1667, 0.3371], ["H", 0.8333, 0.5, 0.3371], ["H", 0.0, 0.8333, 0.3371], ["H", 1.0, 0.3333, 0.3371], ["Ga", 0.9966, 0.4903, 0.9997], ["Ga", 0.1707, 0.8296, 0.0012], ["Ga", 0.0102, 0.0055, 0.9985], ["Ga", 0.1718, 0.3356, 0.0016], ["Ga", 0.3411, 0.6661, 0.9986], ["Ga", 0.3338, 0.1649, 0.0039], ["Ga", 0.5005, 0.4992, 0.9956], ["Ga", 0.6741, 0.8393, 0.9999], ["Ga", 0.5013, 0.0012, 0.9994], ["Ga", 0.6658, 0.3369, 0.9961], ["Ga", 0.8342, 0.6672, 0.0064], ["Ga", 0.8396, 0.1735, 0.0056], ["N", 0.167, 0.6583, 0.0119], ["N", 0.3358, 0.9979, 0.0155], ["N", 0.1687, 0.168, 0.0148], ["N", 0.3401, 0.5011, 0.0135], ["N", 0.506, 0.8376, 0.0128], ["N", 0.5024, 0.3355, 0.0125], ["N", 0.6659, 0.6664, 0.0128], ["N", 0.8426, 0.0063, 0.0139], ["N", 0.6694, 0.1716, 0.0119], ["N", 0.8337, 0.4998, 0.0135], ["N", 0.0031, 0.834, 0.0133], ["N", 0.0062, 0.3343, 0.0158], ["Ga", 0.1671, 0.6648, 0.054], ["Ga", 0.334, 0.9996, 0.0556], ["Ga", 0.1663, 0.1669, 0.0553], ["Ga", 0.335, 0.5006, 0.0542], ["Ga", 0.5004, 0.8339, 0.0541], ["Ga", 0.5014, 0.3352, 0.0539], ["Ga", 0.6641, 0.6657, 0.0547], ["Ga", 0.8348, 1.0, 0.0551], ["Ga", 0.6654, 0.1673, 0.0544], ["Ga", 0.8331, 0.4981, 0.055], ["Ga", 0.0019, 0.8351, 0.0552], ["Ga", 0.0019, 0.3344, 0.0561], ["N", 0.0, 0.5, 0.0682], ["N", 0.1667, 0.8333, 0.0682], ["N", 0.0, 0.0, 0.0682], ["N", 0.1667, 0.3333, 0.0682], ["N", 0.3333, 0.6667, 0.0682], ["N", 0.3333, 0.1667, 0.0682], ["N", 0.5, 0.5, 0.0682], ["N", 0.6667, 0.8333, 0.0682], ["N", 0.5, 0.0, 0.0682], ["N", 0.6667, 0.3333, 0.0682], ["N", 0.8333, 0.6667, 0.0682], ["N", 0.8333, 0.1667, 0.0682], ["Ga", 0.0, 0.5, 0.1094], ["Ga", 0.1667, 0.8333, 0.1094], ["Ga", 0.0, 0.0, 0.1094], ["Ga", 0.1667, 0.3333, 0.1094], ["Ga", 0.3333, 0.6667, 0.1094], ["Ga", 0.3333, 0.1667, 0.1094], ["Ga", 0.5, 0.5, 0.1094], ["Ga", 0.6667, 0.8333, 0.1094], ["Ga", 0.5, 0.0, 0.1094], ["Ga", 0.6667, 0.3333, 0.1094], ["Ga", 0.8333, 0.6667, 0.1094], ["Ga", 0.8333, 0.1667, 0.1094], ["N", 0.1667, 0.6667, 0.1229], ["N", 0.3333, 1.0, 0.1229], ["N", 0.1667, 0.1667, 0.1229], ["N", 0.3333, 0.5, 0.1229], ["N", 0.5, 0.8333, 0.1229], ["N", 0.5, 0.3333, 0.1229], ["N", 0.6667, 0.6667, 0.1229], ["N", 0.8333, 1.0, 0.1229], ["N", 0.6667, 0.1667, 0.1229], ["N", 0.8333, 0.5, 0.1229], ["N", 0.0, 0.8333, 0.1229], ["N", 1.0, 0.3333, 0.1229], ["Ga", 0.1667, 0.6667, 0.1641], ["Ga", 0.3333, 1.0, 0.1641], ["Ga", 0.1667, 0.1667, 0.1641], ["Ga", 0.3333, 0.5, 0.1641], ["Ga", 0.5, 0.8333, 0.1641], ["Ga", 0.5, 0.3333, 0.1641], ["Ga", 0.6667, 0.6667, 0.1641], ["Ga", 0.8333, 1.0, 0.1641], ["Ga", 0.6667, 0.1667, 0.1641], ["Ga", 0.8333, 0.5, 0.1641], ["Ga", 0.0, 0.8333, 0.1641], ["Ga", 1.0, 0.3333, 0.1641], ["N", 0.0, 0.5, 0.1775], ["N", 0.1667, 0.8333, 0.1775], ["N", 0.0, 0.0, 0.1775], ["N", 0.1667, 0.3333, 0.1775], ["N", 0.3333, 0.6667, 0.1775], ["N", 0.3333, 0.1667, 0.1775], ["N", 0.5, 0.5, 0.1775], ["N", 0.6667, 0.8333, 0.1775], ["N", 0.5, 0.0, 0.1775], ["N", 0.6667, 0.3333, 0.1775], ["N", 0.8333, 0.6667, 0.1775], ["N", 0.8333, 0.1667, 0.1775], ["Ga", 0.0, 0.5, 0.2187], ["Ga", 0.1667, 0.8333, 0.2187], ["Ga", 0.0, 0.0, 0.2187], ["Ga", 0.1667, 0.3333, 0.2187], ["Ga", 0.3333, 0.6667, 0.2187], ["Ga", 0.3333, 0.1667, 0.2187], ["Ga", 0.5, 0.5, 0.2187], ["Ga", 0.6667, 0.8333, 0.2187], ["Ga", 0.5, 0.0, 0.2187], ["Ga", 0.6667, 0.3333, 0.2187], ["Ga", 0.8333, 0.6667, 0.2187], ["Ga", 0.8333, 0.1667, 0.2187], ["N", 0.1667, 0.6667, 0.2322], ["N", 0.3333, 1.0, 0.2322], ["N", 0.1667, 0.1667, 0.2322], ["N", 0.3333, 0.5, 0.2322], ["N", 0.5, 0.8333, 0.2322], ["N", 0.5, 0.3333, 0.2322], ["N", 0.6667, 0.6667, 0.2322], ["N", 0.8333, 1.0, 0.2322], ["N", 0.6667, 0.1667, 0.2322], ["N", 0.8333, 0.5, 0.2322], ["N", 0.0, 0.8333, 0.2322], ["N", 1.0, 0.3333, 0.2322], ["H", 0.3333, 1.0, 0.2537], ["H", 0.1667, 0.1667, 0.2537], ["H", 0.3333, 0.5, 0.2537], ["H", 0.5, 0.8333, 0.2537], ["H", 0.6667, 0.6667, 0.2537], ["H", 0.6667, 0.1667, 0.2537], ["H", 0.8333, 0.5, 0.2537], ["H", 0.0, 0.8333, 0.2537], ["H", 1.0, 0.3333, 0.2537], ["N", 0.3323, 0.9433, 0.8255], ["N", 0.0484, 0.8479, 0.727], ["Si", 0.9263, 0.3076, 0.8949], ["O", 0.5904, 0.2256, 0.7794], ["Si", 0.9722, 0.8254, 0.8658], ["Mg", 0.8078, 0.194, 0.6872], ["O", 0.8557, 0.7772, 0.9304], ["O", 0.6441, 0.327, 0.6285], ["O", 0.4706, 0.2848, 0.9149], ["O", 0.9169, 0.3865, 0.9671], ["Si", 0.4281, 0.7487, 0.684], ["Si", 0.8288, 0.0039, 0.8866], ["Si", 0.9204, 0.5169, 0.6584], ["O", 0.243, 0.0972, 0.7053], ["N", 0.67, 0.3709, 0.957], ["Si", 0.507, 0.1835, 0.749], ["O", 0.8482, 0.4539, 0.7743], ["Si", 0.1785, 0.3449, 0.9309], ["Si", 0.0444, 0.2854, 0.739], ["Si", 0.3742, 0.5733, 0.8345], ["N", 0.1438, 0.6184, 0.7745], ["Si", 0.8376, 0.6415, 0.9148], ["N", 0.2726, 0.0186, 0.9201], ["Si", 0.3444, 0.5108, 0.7271], ["Si", 0.7701, 0.0348, 0.7451], ["Si", 0.7595, 0.9088, 0.7868], ["O", 0.7027, 0.3989, 0.8216], ["Si", 0.2729, 0.2106, 0.7321], ["N", 0.5909, 0.1809, 0.6771], ["N", 0.6085, 0.3283, 0.7275], ["N", 0.6003, 0.4811, 0.7734], ["N", 0.8409, 0.9274, 0.7532], ["Si", 0.3285, 0.9843, 0.9513], ["Si", 0.8641, 0.9152, 0.9437], ["O", 0.9129, 0.5713, 0.9326], ["O", 0.2283, 0.8941, 0.6806], ["O", 0.1482, 0.0461, 0.8251], ["O", 0.825, 0.4004, 0.6837], ["Si", 0.691, 0.4006, 0.7888], ["O", 0.1398, 0.9014, 0.8683], ["N", 0.4128, 0.8324, 0.8683], ["O", 0.5249, 0.7162, 0.9141], ["O", 0.637, 0.8446, 0.6266], ["Si", 0.5138, 0.7634, 0.8822], ["O", 0.9356, 0.7855, 0.8331], ["O", 0.8821, 0.9651, 0.8104], ["Si", 0.5584, 0.0032, 0.8691], ["Si", 0.5662, 0.4502, 0.7384], ["Mg", 0.783, 0.3029, 0.8393], ["O", 0.0558, 0.6368, 0.6745], ["O", 0.9123, 0.93, 0.8742], ["O", 0.1725, 0.4287, 0.7231], ["O", 0.3119, 0.7191, 0.6595], ["O", 0.8829, 0.1666, 0.8772], ["Si", 0.5916, 0.5919, 0.6905], ["Si", 0.849, 0.754, 0.6542], ["O", 0.2119, 0.4658, 0.8454], ["Si", 0.1801, 0.0852, 0.94], ["N", 0.5873, 0.4385, 0.6771], ["Si", 0.4732, 0.8987, 0.7359], ["O", 0.7067, 0.7213, 0.6719], ["N", 0.3929, 0.3853, 0.7274], ["N", 0.6586, 0.9266, 0.8784], ["Mg", 0.1402, 0.7916, 0.762], ["O", 0.4808, 0.0196, 0.9612], ["O", 0.857, 0.0165, 0.9201], ["O", 0.4362, 0.5039, 0.8131], ["O", 0.117, 0.1901, 0.6719], ["O", 0.3912, 0.6715, 0.9621], ["Si", 0.6449, 0.4682, 0.6432], ["N", 0.0214, 0.0907, 0.6265], ["N", 0.4443, 0.6092, 0.6959], ["O", 0.6543, 0.5988, 0.7221], ["O", 0.9815, 0.4268, 0.8168], ["O", 0.8084, 0.312, 0.9144], ["N", 0.7368, 0.1299, 0.6351], ["O", 0.6747, 0.5272, 0.9122], ["N", 0.4664, 0.0419, 0.7317], ["O", 0.9578, 0.4151, 0.8679], ["Si", 0.1821, 0.2259, 0.6386], ["O", 0.1549, 0.796, 0.6286], ["O", 0.6455, 0.7417, 0.7916], ["Si", 0.2505, 0.0128, 0.845], ["O", 0.8268, 0.0197, 0.6701], ["O", 0.3033, 0.1216, 0.9656], ["N", 0.9873, 0.8981, 0.6716], ["N", 0.5063, 0.503, 0.9553], ["O", 0.1239, 0.1902, 0.7424], ["O", 0.0566, 0.3514, 0.9142], ["O", 0.3124, 0.4835, 0.9196], ["Mg", 0.4027, 0.0546, 0.693], ["Si", 0.3161, 0.6726, 0.7796], ["Si", 0.4394, 0.5991, 0.9387], ["N", 0.3972, 0.5883, 0.7615], ["Si", 0.309, 0.7914, 0.8388], ["O", 0.5607, 0.5202, 0.6251], ["O", 0.3512, 0.1445, 0.8659], ["O", 0.9618, 0.4542, 0.6321], ["Si", 0.6515, 0.3393, 0.6925], ["N", 0.7023, 0.0223, 0.7792], ["O", 0.8499, 0.8017, 0.6221], ["Si", 0.571, 0.4151, 0.9357], ["O", 0.3683, 0.7843, 0.7125], ["O", 0.5613, 0.8959, 0.6729], ["N", 0.823, 0.5883, 0.6475], ["O", 0.7325, 0.867, 0.964], ["O", 0.2034, 0.841, 0.9636], ["O", 0.0201, 0.3393, 0.7693], ["N", 0.0292, 0.8662, 0.7809], ["Si", 0.9685, 0.8908, 0.7514], ["Si", 0.1911, 0.7617, 0.6587], ["Si", 0.5257, 0.5812, 0.7848], ["Si", 0.0022, 0.9194, 0.8118], ["Si", 0.9803, 0.0432, 0.6604], ["O", 0.1573, 0.3379, 0.964], ["O", 0.3082, 0.1961, 0.6305], ["O", 0.4786, 0.6324, 0.8613], ["Si", 0.6856, 0.964, 0.6493], ["O", 0.4668, 0.0455, 0.6272], ["O", 0.3952, 0.8354, 0.7665], ["O", 0.6309, 0.1043, 0.8417], ["O", 0.9027, 0.684, 0.8839], ["O", 0.1468, 0.6649, 0.8465], ["Si", 0.827, 0.4071, 0.9426], ["N", 0.0267, 0.0039, 0.9589], ["O", 0.3551, 0.1734, 0.7559], ["Si", 0.9997, 0.465, 0.7822], ["O", 0.2105, 0.3742, 0.627], ["N", 0.3628, 0.7007, 0.8152], ["O", 0.1857, 0.2077, 0.9209], ["O", 0.6271, 0.9257, 0.7274], ["Mg", 0.5461, 0.0387, 0.8033], ["Si", 0.405, 0.1376, 0.8977], ["Si", 0.6056, 0.1666, 0.6419], ["O", 0.5246, 0.0919, 0.8926], ["Si", 0.0839, 0.4994, 0.8444], ["Si", 0.1127, 0.9287, 0.6968], ["N", 0.8808, 0.1811, 0.7256]]}, "structure_after_r2scan": {"lattice_angstrom": [[9.567, 5.524, 0.0], [-9.567, 5.524, 0.0], [0.0, 0.0, 47.493]], "sites_fractional": [["Ga", 0.9898, 0.4915, 0.594], ["Ga", 0.1626, 0.8294, 0.5915], ["Ga", 0.9965, 0.0023, 0.5916], ["Ga", 0.1633, 0.3351, 0.5901], ["Ga", 0.3306, 0.6667, 0.5847], ["Ga", 0.3254, 0.1665, 0.592], ["Ga", 0.5021, 0.5001, 0.5893], ["Ga", 0.6641, 0.8323, 0.5896], ["Ga", 0.4903, 0.0027, 0.5904], ["Ga", 0.6621, 0.3337, 0.5876], ["Ga", 0.8323, 0.6814, 0.5916], ["Ga", 0.8202, 0.157, 0.5957], ["N", 0.1581, 0.6579, 0.5779], ["N", 0.3233, 0.9985, 0.5773], ["N", 0.1651, 0.1704, 0.5759], ["N", 0.3353, 0.5025, 0.5769], ["N", 0.4945, 0.8371, 0.5772], ["N", 0.4939, 0.3293, 0.5765], ["N", 0.6636, 0.6686, 0.5757], ["N", 0.8278, 0.0005, 0.5775], ["N", 0.6631, 0.1669, 0.5772], ["N", 0.8309, 0.507, 0.5793], ["N", 0.0035, 0.838, 0.577], ["N", 0.9893, 0.3269, 0.5793], ["Ga", 0.1636, 0.6654, 0.536], ["Ga", 0.3314, 0.0003, 0.5365], ["Ga", 0.1667, 0.1666, 0.5361], ["Ga", 0.3336, 0.4987, 0.5354], ["Ga", 0.5009, 0.8353, 0.5355], ["Ga", 0.498, 0.3317, 0.5358], ["Ga", 0.6671, 0.6673, 0.5355], ["Ga", 0.8338, 0.0015, 0.5368], ["Ga", 0.6674, 0.1663, 0.5363], ["Ga", 0.834, 0.5023, 0.5369], ["Ga", 0.0009, 0.835, 0.5364], ["Ga", 0.9973, 0.3313, 0.5375], ["N", 0.0, 0.5, 0.5226], ["N", 0.1667, 0.8333, 0.5226], ["N", 0.0, 0.0, 0.5226], ["N", 0.1667, 0.3333, 0.5226], ["N", 0.3333, 0.6667, 0.5226], ["N", 0.3333, 0.1667, 0.5226], ["N", 0.5, 0.5, 0.5226], ["N", 0.6667, 0.8333, 0.5226], ["N", 0.5, 0.0, 0.5226], ["N", 0.6667, 0.3333, 0.5226], ["N", 0.8333, 0.6667, 0.5226], ["N", 0.8333, 0.1667, 0.5226], ["Ga", 0.0, 0.5, 0.4814], ["Ga", 0.1667, 0.8333, 0.4814], ["Ga", 0.0, 0.0, 0.4814], ["Ga", 0.1667, 0.3333, 0.4814], ["Ga", 0.3333, 0.6667, 0.4814], ["Ga", 0.3333, 0.1667, 0.4814], ["Ga", 0.5, 0.5, 0.4814], ["Ga", 0.6667, 0.8333, 0.4814], ["Ga", 0.5, 0.0, 0.4814], ["Ga", 0.6667, 0.3333, 0.4814], ["Ga", 0.8333, 0.6667, 0.4814], ["Ga", 0.8333, 0.1667, 0.4814], ["N", 0.1667, 0.6667, 0.4679], ["N", 0.3333, 1.0, 0.4679], ["N", 0.1667, 0.1667, 0.4679], ["N", 0.3333, 0.5, 0.4679], ["N", 0.5, 0.8333, 0.4679], ["N", 0.5, 0.3333, 0.4679], ["N", 0.6667, 0.6667, 0.4679], ["N", 0.8333, 1.0, 0.4679], ["N", 0.6667, 0.1667, 0.4679], ["N", 0.8333, 0.5, 0.4679], ["N", 0.0, 0.8333, 0.4679], ["N", 1.0, 0.3333, 0.4679], ["Ga", 0.1667, 0.6667, 0.4267], ["Ga", 0.3333, 1.0, 0.4267], ["Ga", 0.1667, 0.1667, 0.4267], ["Ga", 0.3333, 0.5, 0.4267], ["Ga", 0.5, 0.8333, 0.4267], ["Ga", 0.5, 0.3333, 0.4267], ["Ga", 0.6667, 0.6667, 0.4267], ["Ga", 0.8333, 1.0, 0.4267], ["Ga", 0.6667, 0.1667, 0.4267], ["Ga", 0.8333, 0.5, 0.4267], ["Ga", 0.0, 0.8333, 0.4267], ["Ga", 1.0, 0.3333, 0.4267], ["N", 0.0, 0.5, 0.4132], ["N", 0.1667, 0.8333, 0.4132], ["N", 0.0, 0.0, 0.4132], ["N", 0.1667, 0.3333, 0.4132], ["N", 0.3333, 0.6667, 0.4132], ["N", 0.3333, 0.1667, 0.4132], ["N", 0.5, 0.5, 0.4132], ["N", 0.6667, 0.8333, 0.4132], ["N", 0.5, 0.0, 0.4132], ["N", 0.6667, 0.3333, 0.4132], ["N", 0.8333, 0.6667, 0.4132], ["N", 0.8333, 0.1667, 0.4132], ["Ga", 0.0, 0.5, 0.372], ["Ga", 0.1667, 0.8333, 0.372], ["Ga", 0.0, 0.0, 0.372], ["Ga", 0.1667, 0.3333, 0.372], ["Ga", 0.3333, 0.6667, 0.372], ["Ga", 0.3333, 0.1667, 0.372], ["Ga", 0.5, 0.5, 0.372], ["Ga", 0.6667, 0.8333, 0.372], ["Ga", 0.5, 0.0, 0.372], ["Ga", 0.6667, 0.3333, 0.372], ["Ga", 0.8333, 0.6667, 0.372], ["Ga", 0.8333, 0.1667, 0.372], ["N", 0.1667, 0.6667, 0.3586], ["N", 0.3333, 1.0, 0.3586], ["N", 0.1667, 0.1667, 0.3586], ["N", 0.3333, 0.5, 0.3586], ["N", 0.5, 0.8333, 0.3586], ["N", 0.5, 0.3333, 0.3586], ["N", 0.6667, 0.6667, 0.3586], ["N", 0.8333, 1.0, 0.3586], ["N", 0.6667, 0.1667, 0.3586], ["N", 0.8333, 0.5, 0.3586], ["N", 0.0, 0.8333, 0.3586], ["N", 1.0, 0.3333, 0.3586], ["H", 0.3333, 1.0, 0.3371], ["H", 0.1667, 0.1667, 0.3371], ["H", 0.3333, 0.5, 0.3371], ["H", 0.5, 0.8333, 0.3371], ["H", 0.6667, 0.6667, 0.3371], ["H", 0.6667, 0.1667, 0.3371], ["H", 0.8333, 0.5, 0.3371], ["H", 0.0, 0.8333, 0.3371], ["H", 1.0, 0.3333, 0.3371], ["Ga", 0.9944, 0.4858, 0.0004], ["Ga", 0.1712, 0.8281, 0.0009], ["Ga", 0.0132, 0.0063, 0.9979], ["Ga", 0.1728, 0.3349, 0.0028], ["Ga", 0.3465, 0.6657, 0.9985], ["Ga", 0.3353, 0.1622, 0.004], ["Ga", 0.4999, 0.494, 0.996], ["Ga", 0.6769, 0.8306, 0.9998], ["Ga", 0.5051, 0.001, 0.0001], ["Ga", 0.6652, 0.3343, 0.9967], ["Ga", 0.8304, 0.6773, 0.0019], ["Ga", 0.8432, 0.1836, 0.001], ["N", 0.1692, 0.6564, 0.0113], ["N", 0.337, 0.9953, 0.0155], ["N", 0.171, 0.1669, 0.0149], ["N", 0.3413, 0.4996, 0.0138], ["N", 0.5106, 0.8372, 0.0128], ["N", 0.5025, 0.3326, 0.013], ["N", 0.6589, 0.6583, 0.0149], ["N", 0.8419, 0.0097, 0.011], ["N", 0.6704, 0.1715, 0.0127], ["N", 0.8352, 0.5058, 0.0114], ["N", 0.0052, 0.8346, 0.0132], ["N", 0.0087, 0.3348, 0.0167], ["Ga", 0.1673, 0.6644, 0.0537], ["Ga", 0.3341, 0.9992, 0.0555], ["Ga", 0.1664, 0.1664, 0.0553], ["Ga", 0.3356, 0.5005, 0.0543], ["Ga", 0.5015, 0.8341, 0.054], ["Ga", 0.5014, 0.3351, 0.0541], ["Ga", 0.6642, 0.6646, 0.0551], ["Ga", 0.8349, 0.0019, 0.0535], ["Ga", 0.6665, 0.1675, 0.0541], ["Ga", 0.833, 0.5006, 0.0538], ["Ga", 0.001, 0.8339, 0.0546], ["Ga", 0.0011, 0.3335, 0.0563], ["N", 0.0, 0.5, 0.0682], ["N", 0.1667, 0.8333, 0.0682], ["N", 0.0, 0.0, 0.0682], ["N", 0.1667, 0.3333, 0.0682], ["N", 0.3333, 0.6667, 0.0682], ["N", 0.3333, 0.1667, 0.0682], ["N", 0.5, 0.5, 0.0682], ["N", 0.6667, 0.8333, 0.0682], ["N", 0.5, 0.0, 0.0682], ["N", 0.6667, 0.3333, 0.0682], ["N", 0.8333, 0.6667, 0.0682], ["N", 0.8333, 0.1667, 0.0682], ["Ga", 0.0, 0.5, 0.1094], ["Ga", 0.1667, 0.8333, 0.1094], ["Ga", 0.0, 0.0, 0.1094], ["Ga", 0.1667, 0.3333, 0.1094], ["Ga", 0.3333, 0.6667, 0.1094], ["Ga", 0.3333, 0.1667, 0.1094], ["Ga", 0.5, 0.5, 0.1094], ["Ga", 0.6667, 0.8333, 0.1094], ["Ga", 0.5, 0.0, 0.1094], ["Ga", 0.6667, 0.3333, 0.1094], ["Ga", 0.8333, 0.6667, 0.1094], ["Ga", 0.8333, 0.1667, 0.1094], ["N", 0.1667, 0.6667, 0.1229], ["N", 0.3333, 1.0, 0.1229], ["N", 0.1667, 0.1667, 0.1229], ["N", 0.3333, 0.5, 0.1229], ["N", 0.5, 0.8333, 0.1229], ["N", 0.5, 0.3333, 0.1229], ["N", 0.6667, 0.6667, 0.1229], ["N", 0.8333, 1.0, 0.1229], ["N", 0.6667, 0.1667, 0.1229], ["N", 0.8333, 0.5, 0.1229], ["N", 0.0, 0.8333, 0.1229], ["N", 1.0, 0.3333, 0.1229], ["Ga", 0.1667, 0.6667, 0.1641], ["Ga", 0.3333, 1.0, 0.1641], ["Ga", 0.1667, 0.1667, 0.1641], ["Ga", 0.3333, 0.5, 0.1641], ["Ga", 0.5, 0.8333, 0.1641], ["Ga", 0.5, 0.3333, 0.1641], ["Ga", 0.6667, 0.6667, 0.1641], ["Ga", 0.8333, 1.0, 0.1641], ["Ga", 0.6667, 0.1667, 0.1641], ["Ga", 0.8333, 0.5, 0.1641], ["Ga", 0.0, 0.8333, 0.1641], ["Ga", 1.0, 0.3333, 0.1641], ["N", 0.0, 0.5, 0.1775], ["N", 0.1667, 0.8333, 0.1775], ["N", 0.0, 0.0, 0.1775], ["N", 0.1667, 0.3333, 0.1775], ["N", 0.3333, 0.6667, 0.1775], ["N", 0.3333, 0.1667, 0.1775], ["N", 0.5, 0.5, 0.1775], ["N", 0.6667, 0.8333, 0.1775], ["N", 0.5, 0.0, 0.1775], ["N", 0.6667, 0.3333, 0.1775], ["N", 0.8333, 0.6667, 0.1775], ["N", 0.8333, 0.1667, 0.1775], ["Ga", 0.0, 0.5, 0.2187], ["Ga", 0.1667, 0.8333, 0.2187], ["Ga", 0.0, 0.0, 0.2187], ["Ga", 0.1667, 0.3333, 0.2187], ["Ga", 0.3333, 0.6667, 0.2187], ["Ga", 0.3333, 0.1667, 0.2187], ["Ga", 0.5, 0.5, 0.2187], ["Ga", 0.6667, 0.8333, 0.2187], ["Ga", 0.5, 0.0, 0.2187], ["Ga", 0.6667, 0.3333, 0.2187], ["Ga", 0.8333, 0.6667, 0.2187], ["Ga", 0.8333, 0.1667, 0.2187], ["N", 0.1667, 0.6667, 0.2322], ["N", 0.3333, 1.0, 0.2322], ["N", 0.1667, 0.1667, 0.2322], ["N", 0.3333, 0.5, 0.2322], ["N", 0.5, 0.8333, 0.2322], ["N", 0.5, 0.3333, 0.2322], ["N", 0.6667, 0.6667, 0.2322], ["N", 0.8333, 1.0, 0.2322], ["N", 0.6667, 0.1667, 0.2322], ["N", 0.8333, 0.5, 0.2322], ["N", 0.0, 0.8333, 0.2322], ["N", 1.0, 0.3333, 0.2322], ["H", 0.3333, 1.0, 0.2537], ["H", 0.1667, 0.1667, 0.2537], ["H", 0.3333, 0.5, 0.2537], ["H", 0.5, 0.8333, 0.2537], ["H", 0.6667, 0.6667, 0.2537], ["H", 0.6667, 0.1667, 0.2537], ["H", 0.8333, 0.5, 0.2537], ["H", 0.0, 0.8333, 0.2537], ["H", 1.0, 0.3333, 0.2537], ["N", 0.3328, 0.9181, 0.8265], ["N", 0.0506, 0.8307, 0.7279], ["Si", 0.9271, 0.274, 0.8966], ["O", 0.5921, 0.2093, 0.7807], ["Si", 0.9805, 0.7944, 0.8676], ["Mg", 0.7965, 0.17, 0.6906], ["O", 0.9218, 0.7583, 0.9328], ["O", 0.6417, 0.3147, 0.6293], ["O", 0.4884, 0.2826, 0.9118], ["O", 0.8931, 0.3332, 0.9703], ["Si", 0.4274, 0.7342, 0.6851], ["Si", 0.8278, 0.963, 0.89], ["Si", 0.9175, 0.5024, 0.659], ["O", 0.2417, 0.0812, 0.7065], ["N", 0.6655, 0.3447, 0.9569], ["Si", 0.5088, 0.1679, 0.7504], ["O", 0.8475, 0.4362, 0.7758], ["Si", 0.1849, 0.3437, 0.9323], ["Si", 0.0429, 0.2657, 0.7409], ["Si", 0.3709, 0.5461, 0.8355], ["N", 0.1433, 0.599, 0.7757], ["Si", 0.8648, 0.6131, 0.9163], ["N", 0.287, 0.0196, 0.9203], ["Si", 0.3415, 0.4919, 0.7285], ["Si", 0.7703, 0.0107, 0.7471], ["Si", 0.759, 0.8842, 0.7888], ["O", 0.6992, 0.3843, 0.8229], ["Si", 0.2726, 0.1938, 0.7336], ["N", 0.5892, 0.165, 0.6779], ["N", 0.6074, 0.3114, 0.7282], ["N", 0.5992, 0.4621, 0.7742], ["N", 0.8411, 0.9038, 0.7554], ["Si", 0.3401, 0.9812, 0.9512], ["Si", 0.8922, 0.8768, 0.9451], ["O", 0.9197, 0.5211, 0.9331], ["O", 0.2266, 0.8803, 0.6809], ["O", 0.1472, 0.0203, 0.8268], ["O", 0.8218, 0.3853, 0.684], ["Si", 0.6903, 0.3841, 0.7901], ["O", 0.1483, 0.8803, 0.87], ["N", 0.4183, 0.8134, 0.8693], ["O", 0.5398, 0.7012, 0.9143], ["O", 0.6348, 0.8303, 0.6269], ["Si", 0.518, 0.7429, 0.8823], ["O", 0.9413, 0.7586, 0.8349], ["O", 0.8804, 0.9356, 0.8127], ["Si", 0.5645, 0.9836, 0.8698], ["Si", 0.5648, 0.433, 0.7392], ["Mg", 0.7805, 0.2892, 0.8401], ["O", 0.0547, 0.6218, 0.6747], ["O", 0.912, 0.8888, 0.8781], ["O", 0.1697, 0.4094, 0.7246], ["O", 0.3122, 0.7069, 0.6603], ["O", 0.9053, 0.1308, 0.8836], ["Si", 0.5878, 0.5757, 0.6917], ["Si", 0.846, 0.74, 0.6554], ["O", 0.2091, 0.4362, 0.8464], ["Si", 0.1987, 0.0889, 0.9399], ["N", 0.5837, 0.4231, 0.6778], ["Si", 0.4749, 0.8809, 0.7377], ["O", 0.703, 0.7056, 0.673], ["N", 0.3916, 0.3677, 0.7283], ["N", 0.6647, 0.9052, 0.8783], ["Mg", 0.1494, 0.7771, 0.7634], ["O", 0.4902, 0.0111, 0.9614], ["O", 0.8269, 0.9424, 0.924], ["O", 0.4325, 0.4774, 0.814], ["O", 0.1178, 0.1777, 0.6724], ["O", 0.428, 0.6769, 0.9643], ["Si", 0.6428, 0.4561, 0.6442], ["N", 0.0229, 0.0793, 0.6271], ["N", 0.4406, 0.5929, 0.6971], ["O", 0.6518, 0.582, 0.723], ["O", 0.9802, 0.409, 0.8183], ["O", 0.7989, 0.2626, 0.9156], ["N", 0.7311, 0.1142, 0.6346], ["O", 0.6971, 0.5257, 0.9153], ["N", 0.4722, 0.0262, 0.7335], ["O", 0.9528, 0.3752, 0.8688], ["Si", 0.1815, 0.2169, 0.6393], ["O", 0.1554, 0.7821, 0.6289], ["O", 0.6428, 0.7181, 0.794], ["Si", 0.2538, 0.9902, 0.8458], ["O", 0.8262, 0.0079, 0.67], ["O", 0.3202, 0.1237, 0.9655], ["N", 0.9853, 0.885, 0.6728], ["N", 0.509, 0.486, 0.9553], ["O", 0.1247, 0.1731, 0.7445], ["O", 0.0575, 0.3435, 0.9166], ["O", 0.3124, 0.4886, 0.9219], ["Mg", 0.4029, 0.0342, 0.6952], ["Si", 0.3142, 0.6512, 0.781], ["Si", 0.4523, 0.5915, 0.9394], ["N", 0.3956, 0.5681, 0.7628], ["Si", 0.3092, 0.767, 0.8403], ["O", 0.5607, 0.5086, 0.6255], ["O", 0.3574, 0.1273, 0.8653], ["O", 0.958, 0.4425, 0.6319], ["Si", 0.6484, 0.324, 0.6932], ["N", 0.702, 0.9973, 0.781], ["O", 0.8489, 0.7897, 0.6234], ["Si", 0.5793, 0.4031, 0.9355], ["O", 0.3692, 0.7728, 0.7133], ["O", 0.5615, 0.8815, 0.6737], ["N", 0.8206, 0.5749, 0.6484], ["O", 0.7832, 0.7972, 0.9712], ["O", 0.2137, 0.8393, 0.9637], ["O", 0.0176, 0.3202, 0.771], ["N", 0.0296, 0.8416, 0.7824], ["Si", 0.968, 0.866, 0.753], ["Si", 0.1902, 0.748, 0.6593], ["Si", 0.5231, 0.5594, 0.7861], ["Si", 0.0021, 0.8924, 0.8136], ["Si", 0.9807, 0.0307, 0.6609], ["O", 0.1613, 0.3338, 0.9653], ["O", 0.3093, 0.1914, 0.6304], ["O", 0.475, 0.6069, 0.8624], ["Si", 0.6836, 0.9504, 0.6495], ["O", 0.4633, 0.0353, 0.6275], ["O", 0.3926, 0.8144, 0.7677], ["O", 0.6378, 0.0879, 0.8429], ["O", 0.9212, 0.6493, 0.8846], ["O", 0.149, 0.6376, 0.8497], ["Si", 0.8151, 0.3592, 0.9433], ["N", 0.046, 0.0036, 0.9584], ["O", 0.3561, 0.1562, 0.757], ["Si", 0.9988, 0.4473, 0.7836], ["O", 0.2069, 0.3646, 0.6277], ["N", 0.3599, 0.6746, 0.8167], ["O", 0.204, 0.2141, 0.9217], ["O", 0.6271, 0.9039, 0.7289], ["Mg", 0.5489, 0.0187, 0.8045], ["Si", 0.4171, 0.1287, 0.8968], ["Si", 0.6028, 0.1531, 0.6427], ["O", 0.5303, 0.0741, 0.893], ["Si", 0.0829, 0.4719, 0.846], ["Si", 0.1117, 0.9142, 0.6979], ["N", 0.8799, 0.1577, 0.7275]]}, "definitions": "The barrier for holes is the channel's valence edge less the insulator's, and that for electrons is the insulator's conduction edge less the channel's. By our own rule, the glass's valence edge passes over one filled level for every 20 anions, which in oxides usually puts it 0.2 to 0.7 eV under the highest, and with nitrogen can put it further. Its conduction edge passes over up to as many empty levels that are spread over fewer than ten atoms.", "run_times": ["r²SCAN and HSE06 on the channel's crystal (4 atoms): 11 s on 16 vCPUs (Intel Xeon).", "melt, quench and vibrations of the glass with PET-MAD, 6 runs (127 atoms): 2,541 to 2,855 s each on 4 vCPUs (AMD EPYC).", "r²SCAN relaxation of the glass in the DFT code, 6 runs (127 atoms): 111 to 355 s each on 16 vCPUs (AMD EPYC, Intel Xeon).", "levels of the glass in the DFT code, once with HSE06 and twice with dielectric-dependent PBE0, 6 runs (127 atoms): 191 to 591 s each on 16 vCPUs (AMD EPYC, Intel Xeon).", "melt and quench of the insulator on the channel with PET-MAD, 10 runs (306 atoms): 880 to 1,679 s each on 16 vCPUs (AMD EPYC, Intel Xeon).", "r²SCAN relaxation of the stack in the DFT code, 10 runs (396 atoms): 346 to 1,397 s each on 16 vCPUs (AMD EPYC, Intel Xeon)."]}